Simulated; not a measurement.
{"formula": "Mn2Co3Ge", "space_group": "P-3m1", "property": "orbital make-up of the electronic states", "method": {"name": "r²SCAN, with Löwdin's projections of the states", "program": "our DFT code", "known_error": "In our tests on 61 crystals, our DFT code and VASP agreed within 0.05 eV on a centre and 1 point on a share nine times in ten, but another choice of orbitals often changes a share by 10 to 60% of itself, and typically moves a centre by 0.1 eV, or by 0.3 for an early metal's d and 0.7 for a metal's p."}, "notes": ["Our DFT code projects the states on free atoms' orbitals, made orthogonal by Löwdin's method, and our own script averages over energy, so counts and shares are approximate.", "A shell's centre is the mean energy of the middle 80% of its filled states, over all its element's atoms, and its marks are the means around their 10% and 90% points. Its count includes its share of the bonds, so a formally empty shell has one too.", "Energies are from the Fermi level, and states are counted down to −12 eV, or −17 for Ge 4s and Ge 4p. A shell may have gaps between its marks, so its centre is a mean and needn't be a level. Weight in a distant band can pull a mark far out, and the centre too.", "Densities of states are of both spins, and are converged to about 5%, except beside narrow peaks and in dips. Those at the Fermi level are averaged over about 0.1 eV, so beside a steep edge they take in its tail.", "The rest of the states lies in shells that aren't named, such as most elements' outer s, or in no orbital, as between the atoms. Most metals' empty p shells aren't projected on, so their neighbours' counts and shares take in part of that weight.", "The remaining notes are on the crystal's structure and ground state.", "r²SCAN puts the magnetic metals Cr, Fe and Co too low in energy beside many of their compounds, so one that has been made can seem unstable, most of all where that element is among its competing phases.", "r²SCAN can give a metal moments that are too large, or that the real one lacks, and can choose the wrong order.", "r²SCAN's large moments on Mn made several metals' volumes over 5% too large in our tests."], "values": {"filled_shells": {"Mn 3d": {"electrons_per_atom": 5.8, "centre_eV": -2.21, "lower_mark_eV": -4.3, "upper_mark_eV": -0.7}, "Co 3d": {"electrons_per_atom": 7.9, "centre_eV": -1.86, "lower_mark_eV": -3.9, "upper_mark_eV": -0.6}, "Ge 4s": {"electrons_per_atom": 1.4, "centre_eV": -9.92, "lower_mark_eV": -11.2, "upper_mark_eV": -4.8}, "Ge 4p": {"electrons_per_atom": 3.3, "centre_eV": -4.52, "lower_mark_eV": -6.6, "upper_mark_eV": -1.6}}, "states_at_the_fermi_level_per_eV_per_atom": 0.45, "mean_states_per_eV_per_atom_in_ranges_from_the_fermi_level": {"−1.5 to 0 eV": 1.87, "−0.3 to 0 eV": 0.6, "0 to 0.3 eV": 0.33, "0 to 1.5 eV": 0.23}, "shares_at_the_fermi_level_percent": {"Co 3d": 50, "Mn 3d": 38, "Ge 4p": 4, "Ge 4s": 1, "the rest": 7}, "states_at_the_fermi_level_per_eV_per_atom_of_its_element": {"Mn 3d": 0.51, "Co 3d": 0.46, "Ge 4s": 0.021, "Ge 4p": 0.12}}, "structure": {"cell": {"a": 4.018, "c": 9.855}, "sites": [["Mn", "1a", 0, 0, 0], ["Mn", "1b", 0, 0, 0.5], ["Mn", "2d", "1/3", "2/3", 0.1659], ["Co", "2c", 0, 0, 0.2511], ["Co", "2d", "1/3", "2/3", 0.418], ["Co", "2d", "1/3", "2/3", 0.9163], ["Ge", "2d", "1/3", "2/3", 0.6671]], "relaxed_in": "r²SCAN", "starting_structure": "a guess, made by putting other elements into another crystal's structure, and relaxing or resizing it with learned potentials"}, "ground_state": {"method": "r²SCAN", "program": "our DFT code", "energy_above_hull_meV_per_atom": 19, "magnetic_order": "ferromagnetic"}, "notes_on_the_results": {"notes": ["Within 1.5 eV of the Fermi level the density of states, per eV and atom and averaged over about 0.1 eV, is highest (3.26) at −1.30 eV. It stays above half of that from −1.68 to −0.73 eV, which reaches beyond those 1.5 eV. Within 1.5 eV of the Fermi level it is lowest (0.17) at +0.95 eV."]}, "run_times": {"this_property": ["Our DFT code, r²SCAN single point with density of states (12 atoms, 400 k-points, 2,527-point k-mesh for the density of states, spin-polarised): 68 s on 16 vCPUs (AMD EPYC)."]}}